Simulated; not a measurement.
{"formula": "MgBeSe2", "space_group": "I-42d", "property": "Pockels effect", "method": {"name": "r²SCAN perturbation theory for χ⁽²⁾, the Raman tensors, the Born charges and the vibrations at Γ, in a clamped cell at 0 K and at low optical frequency", "program": "The DFT code for the response and the vibrations for the crystal's structure, with our own scripts for combining those by Veithen, Gonze and Ghosez's formula", "known_error": "In our tests on ten bulk crystals with gaps over 1.5 eV in r²SCAN, a main entry was typically 16% from the measured one and 0.6 to 1.3 times it, but three or four times off against films of AlN and GaN, and other entries were rougher."}, "notes": ["r is in Voigt's notation, with x, y and z along a, b and c. Symmetry gives the entries that aren't listed, and all change sign in the inverted crystal.", "Each largest value is over all polarisations of the light and directions of the field. The field's sense, which isn't given, is the one that makes r positive, and its parts' signs follow that.", "A field E changes the refractive index n by −n³rE/2.", "The remaining notes are on the crystal's structure and ground state.", "The gap in r²SCAN is typically 20 to 30% too narrow, by our tests."], "values": {"largest_r_pm_per_V": 0.18, "largest_n3r_pm_per_V": 2.01, "largest_n3r_over_the_permittivity_along_the_field_pm_per_V": 0.27, "of_the_largest_r": {"light_polarised": "at θ = 48° from z and φ = 45° from x", "field": "at θ = 72° from z and φ = 45° from x", "electrons_part_pm_per_V": -0.71, "ions_part_pm_per_V": 0.89, "clamped_permittivity_along_the_field": 7.54, "vibrations_that_give_most": [{"frequency_cm-1": 471, "part_pm_per_V": 0.31, "kinetic_energy": "96% on Be"}, {"frequency_cm-1": 292, "part_pm_per_V": 0.27, "kinetic_energy": "82% on Mg and 18% on Se"}, {"frequency_cm-1": 423, "part_pm_per_V": 0.11, "kinetic_energy": "90% on Be"}]}, "r_pm_per_V": {"r41": 0.17, "r63": 0.1}, "electrons_parts_pm_per_V": {"r41": -0.63, "r63": -0.63}, "ions_parts_pm_per_V": {"r41": 0.81, "r63": 0.73}, "refractive_indices_for_light_polarised": {"across c": 2.226, "along c": 2.219}}, "structure": {"cell": {"a": 5.644, "c": 10.715}, "sites": [["Mg", "4a", 0, 0, 0], ["Be", "4b", 0, 0, 0.5], ["Se", "8d", 0.2962, 0.25, 0.125]], "relaxed_in": "r²SCAN", "starting_structure": "a calculated one from the Alexandria database"}, "ground_state": {"method": "r²SCAN", "program": "dft", "energy_above_hull_meV_per_atom": 44, "magnetic_order": "none"}, "notes_on_the_results": {"notes": ["The electrons' response keeps r²SCAN's own gap, which is about 3.3 eV on its k-mesh, though a mesh can miss the band edges. The cell is clamped, as above its acoustic resonances, so the part that a piezoelectric strain adds is left out.", "The product n³r is largest for about the same light and field as r.", "The ratio of n³r to the clamped permittivity along the field is largest for about the same light and field as r.", "The largest r is a small remainder of larger parts that nearly cancel, so in proportion it's less sure than usual, and may depend much on the structure.", "The structure was relaxed with older ones."]}, "run_times": {"this_property": ["r²SCAN DFPT Γ-point phonons, permittivity and Born charges with their ground state (8 atoms, 75 k-points, further k-points of its own for the field's response): 80 s on 16 vCPUs (Intel Xeon).", "r²SCAN DFPT Raman tensors and χ⁽²⁾ with their ground state (8 atoms, 3×3×3 k-mesh, further k-points of its own for the field's response): 82 s on 16 vCPUs (Intel Xeon).", "Together these used 43 vCPU-minutes."]}}